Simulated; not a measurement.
{"film": "amorphous In–Ga–Zn oxide (In:Ga:Zn = 3:1:1)", "defect": "an oxygen vacancy", "method": "Plane-wave PAW DFT in VASP 6.6.1, with the potentials In_d, Ga_d_GW, Zn, O and H, at 450 eV, in a periodic amorphous cell of about 72 metal atoms, made self-consistent at the one k-point (¼, ¼, ¼). Each run begins with a rough one in PBEsol, which in a charged cell gives a BRMIX warning, as it starts from neutral atoms. Every run is a single point at a structure that r²SCAN relaxed in our DFT code, in a cell that a learned potential had quenched. A defect's structure is a minimum from a search about one site. It needn't be the lowest there, nor its charge the stable one. The cell has one defect for about 100 O, and a uniform background cancels any charge. Its O are matched to the perfect film's by the least movement, which also names any vacant site, and a distance from the defect is from the nearest of that site and its H. r²SCAN and LAK are meta-GGAs, and HSE06 is a screened hybrid. A shift is a core electron's binding energy, as XPS sees it, less its element's mean in the perfect cell. An initial-state shift has no hole, and is that of the depth of r²SCAN's 1s level, for the metals too. A shift with the hole comes from the cost in total energy of taking an electron from one atom's O 1s, In 3d, Ga 2p or Zn 2p shell and out of the cell, while the valence electrons relax, without spin, and the atoms and the other core electrons are held. That cost less the 1s level's depth is set against its mean over eight O, or two atoms of that metal, drawn at random from the perfect cell, and the difference is added to the initial-state shift. A defect's cell is aligned with the perfect one on the levels of the half of the atoms that lie furthest from the defect. The atoms described are any hydroxyl's O, the nearest metal to any H on metal and, where electrons are trapped, the nearby metal or pair of metals whose spheres gain most s electrons in r²SCAN. Beside an H, those must also match the metals that hold the electrons in our DFT code. If that leaves no O or no metal, the most changed one is added, which is that within 4 Å whose 1s level the defect moves most, up or down. In, Ga and Zn count as bonded to O within 2.65, 2.35 and 2.5 Å, and to H within 2.45, 2.2 and 2.25, and H to O within 1.3.", "film's_making": "The film is modelled by 8 cubic, periodic and stoichiometric cells of 168 atoms, with no surface and no hydrogen of their own. A learned potential cooled each from a melt, at 10 K/ps from 1,900 to 700 K, at no pressure. r²SCAN relaxed the cells to zero pressure, though a cube keeps a shear stress of about 1 GPa, and aged them: it put a vacancy (neutral, and +2) or a proton at each O, or a hydride beside each metal atom, relaxed, undid that and relaxed again, and kept any form that was over 0.04 eV lower with no O–O or metal–metal bond. A wider search can still find lower ones. A sputtered or ALD film isn't made so, and its structure may differ.", "known_errors": "An initial-state shift can have the wrong sign beside a defect: in our first 450 or so defects, r²SCAN's hole added 0.4 to 1.0 eV at a hydroxyl, and took 0.3 to 1.0 eV from a metal with trapped electrons, 0.2 ± 0.1 from a hydride's metal and 0.1 ± 0.2 from an O beside a vacancy. Beside a charged defect that was alone, with no free carriers, the shifts would be roughly 0.2 eV higher for each positive charge and lower for each negative one, which can be 100% of them, and that isn't added. The few drawn atoms leave the zero of the shifts with a hole unsure by about 0.04 eV, or 8% of a shift of 0.5 eV. In five defects' cells, a cutoff of 600 eV or four k-points moved r²SCAN's shifts by at most 0.01 eV, or 2% of their mean size. Between gases, such shifts were within about 5% of those of PySCF with all electrons, though each metal had only two or three gases. No larger cell was tried, and no second code has repeated a film.", "lab_check": "Against hydroxyls' measured O 1s shifts in eight crystalline hydroxides and oxyhydroxides, r²SCAN's were 14% (0.16 eV) off on average, mostly too small, which passes our bar of 25%. LAK's and HSE06's were 12% off. In amorphous InGaZnO₄, ZnGa₂O₄ and ZnAl₂O₄, seven separations of O 1s from a metal's line, less the same in that metal's own oxide, were 92% (0.23 eV) off in r²SCAN, which misses that bar, though the sources themselves scatter by 0.1 to 0.3 eV. The shifts of metal–metal bonds in GaSe and InSe had the right sign and were 33% too small, but are too few for a test. No shift at a vacancy or a hydride was checked.", "series": "XPS shifts: oxygen vacancies in amorphous In–Ga–Zn oxide (In:Ga:Zn = 3:1:1)", "cell": {"name": "cell 7, site 115", "atoms_with_no_defect": "In42 Ga14 Zn14 O98", "side_Å": 12.91, "film's_density_g/cm³": 6.27}, "charge": "0", "metals_about_the_vacant_site_in_the_perfect_film": "In2GaZn", "atoms_within_4_Å_of_the_defect_or_described_below,_by_their_numbers_in_this_cell,_xyz_in_Å": "the vacant site: 0.00 0.00 0.00; Ga 47: -0.68 -1.24 -0.28; In 8: 0.95 1.22 1.34; In 39: 1.33 0.01 -1.77; Zn 64: -1.51 1.86 -0.97; O 152: -0.02 -1.51 -2.16; O 139: 2.43 1.02 -0.24; O 116: -0.51 0.44 2.57; O 129: 0.05 2.73 0.17; O 76: -2.58 1.01 0.39; O 77: -0.14 1.58 -2.32; O 151: -2.43 -1.34 -0.98; O 91: -0.52 -2.98 0.46; Ga 50: -2.28 0.50 2.14; O 95: 2.16 -0.21 2.34; O 154: 2.32 -2.24 -0.54; In 1: 3.40 -0.80 0.80; O 159: -2.91 -1.27 1.94; In 25: 1.08 3.27 -1.65; In 15: 0.69 -0.76 3.84; In 40: -2.08 -1.58 -3.01", "about_this_form": ["In r²SCAN this form's highest filled level lies over the conduction edge or within 0.3 eV of it, so in a larger cell the band may take its electrons."], "atoms": [{"line": "O 1s of atom 151", "is": "the most changed O within 4 Å", "neighbours_(and_how_many_O_each_metal_has)": "Ga at 1.88 Å (3 O), In at 2.07 Å (5 O), In at 2.10 Å (6 O)", "from_the_defect_Å": 2.94, "in_the_perfect_film": "Ga at 1.82 Å (4 O), In at 2.09 Å (6 O), In at 2.09 Å (5 O)", "moved_from_there_Å": 0.2, "initial-state_shift_in_r²SCAN_eV": -0.28, "of_which_the_change_from_the_perfect_film_eV": -0.36, "shift_with_the_hole_eV": {"r²SCAN": -0.37, "LAK": -0.38, "HSE06": -0.4}}, {"line": "Ga 2p of atom 47", "is": "a metal with a share of the trapped electrons", "neighbours": "O at 1.88, 1.89 and 2.01 Å; nearest metal In at 2.80 Å", "from_the_defect_Å": 1.45, "in_the_perfect_film": "O at 1.80, 1.82, 1.82 and 1.92 Å; nearest metal In at 2.95 Å", "moved_from_there_Å": 0.37, "s_electrons_gained_in_r²SCAN": 0.12, "initial-state_shift_in_r²SCAN_eV": 0.15, "of_which_the_change_from_the_perfect_film_eV": -0.03, "shift_with_the_hole_eV": {"r²SCAN": -0.66, "LAK": -0.69, "HSE06": -0.72}}], "other_atoms_within_4_Å": {"columns": "the atom (and its neighbours), its distance from the defect in Å, its initial-state shift in r²SCAN, and the change in that from the perfect film, in eV", "rows": ["In 8 (5 O, was 6 O) 2.04 -0.02 0.40", "In 39 (4 O, was 6 O) 2.21 0.54 0.20", "Zn 64 (4 O, was 5 O) 2.59 0.49 0.20", "O 152 (In2GaZn) 2.63 0.26 -0.03", "O 139 (In4) 2.64 0.46 0.28", "O 116 (In2Ga) 2.66 0.07 0.15", "O 129 (In3Zn) 2.74 0.62 0.10", "O 76 (InGa2Zn) 2.80 0.11 -0.11", "O 77 (In3Zn) 2.81 0.46 0.06", "O 91 (In3Ga, was In2Ga) 3.06 0.23 -0.30", "Ga 50 (4 O) 3.16 0.14 -0.05", "O 95 (In4) 3.19 -0.32 0.01", "O 154 (In3, was In4) 3.27 0.14 -0.26", "In 1 (6 O) 3.59 -0.24 -0.01", "O 159 (In3Ga) 3.73 0.46 -0.05", "In 25 (5 O) 3.82 0.34 0.02", "In 15 (6 O) 3.98 -0.22 0.05", "In 40 (5 O) 3.99 -0.29 -0.18"]}, "initial-state_shifts_in_r²SCAN_of_the_cell's_97_O": {"mean_change_from_the_perfect_film_of_the_11_within_4_Å_eV": -0.05, "greatest_eV": {"here": 0.72, "at_the_same_sites_in_the_perfect_film": 0.7}, "number_over_+0.8_eV": {"here": 0, "at_the_same_sites_in_the_perfect_film": 0}}, "mean_seconds_for_one_hole_on_16_vCPUs,_with_the_last_two_starting_from_r²SCAN's_orbitals": {"the start in PBEsol": 252, "r²SCAN": 438, "LAK": 464, "HSE06": 2588}, "run_times": ["r²SCAN ground state, with core levels and field gradients, in VASP, 2 runs (167 to 168 atoms): 625 to 1,269 s each on 16 vCPUs (AMD EPYC, Intel Xeon).", "single points with a core hole in r²SCAN, then LAK, then HSE06, in VASP, 2 runs (167 atoms): 3,630 to 3,857 s each on 16 vCPUs (AMD EPYC, Intel Xeon).", "LAK ground state, with core levels and field gradients, in VASP (167 atoms): 675 s on 16 vCPUs (Intel Xeon).", "HSE06 ground state, with core levels and field gradients, in VASP (167 atoms): 2,782 s on 16 vCPUs (Intel Xeon)."]}